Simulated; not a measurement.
{"formula": "MoCo3Al2", "space_group": "P4/mmm", "property": "Bader charges", "method": {"name": "r²SCAN, with Bader's analysis of the density", "program": "our DFT code", "known_error": "In our tests on over 100 crystals, our DFT code's and VASP's mean charges of an element differed by 0.01 e in the median, and by about 0.3 e at most, in perchlorates, where our DFT code's match a calculation with all the electrons."}, "notes": ["Sites are numbered by element in the order of the structure's list, and are given only where an element's atoms differ by 0.05 e or more.", "A Bader charge is not an oxidation state: in a salt it's usually smaller, and in an alloy it also counts how the atoms share the space.", "Our own script averages the atoms' charges, and gives any maximum of the density on a bond between two like atoms of a non-metal or metalloid to those atoms.", "Electrons between the atoms, as in an electride, count as an atom's unless the density has a maximum there.", "The remaining notes are on the crystal's structure and ground state.", "r²SCAN puts the magnetic metals Cr, Fe and Co too low in energy beside many of their compounds, so one that has been made can seem unstable, most of all where that element is among its competing phases.", "r²SCAN can give a metal moments that are too large, or that the real one lacks, and can choose the wrong order."], "structure": {"cell": {"a": 2.78, "c": 9.361}, "sites": [["Mo", "1a", 0, 0, 0], ["Co", "1d", 0.5, 0.5, 0.5], ["Co", "2h", 0.5, 0.5, 0.1833], ["Al", "2g", 0, 0, 0.3452]], "relaxed_in": "r²SCAN", "starting_structure": "a calculated one from the Alexandria database"}, "values": {"mean_charges_e": {"Mo": 0.45, "Co": -1.46, "Al": 1.97}, "charges_of_unlike_sites_e": {"Co1": -2.18, "Co2": -1.1}, "mean_basin_volumes_Å3": {"Mo": 14.1, "Co": 15.9, "Al": 5.2}}, "ground_state": {"method": "r²SCAN", "program": "our DFT code", "energy_above_hull_meV_per_atom": 43, "magnetic_order": "antiferromagnetic"}, "run_times": {"this_property": ["Our DFT code, r²SCAN single point with Bader charges (12 atoms, 784 k-points, spin-polarised): 31 s on 16 vCPUs (AMD EPYC)."]}}